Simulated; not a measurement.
{"formula": "La2Co2Sn", "space_group": "C2/c", "property": "altermagnetism and spin splitting", "method": {"name": "r²SCAN", "program": "The DFT code and BoltzTraP2 26.3.1", "known_error": "Its classing of a given order agreed with a second analysis for all 137 antiferromagnets in our tests, and r²SCAN overstated the largest splitting by 40% in the one metal that we set against photoemission (Yang et al., arXiv:2405.12575)."}, "notes": ["The remaining notes are on the crystal's structure and ground state.", "r²SCAN puts the magnetic metals Cr, Fe and Co too low in energy beside many of their compounds, so one that has been made can seem unstable, most of all where that element is among its competing phases.", "r²SCAN can give a metal moments that are too large, or that the real one lacks, and can choose the wrong order."], "values": {"is_altermagnet": true, "largest_spin_moment_within_a_sphere_μB": 1.6, "wave_type": "d", "mean_splitting_in_the_top_1_eV_of_filled_states_eV": 0.081, "mean_splitting_in_the_bottom_1_eV_of_empty_states_eV": 0.12, "largest_splitting_in_those_filled_states_eV": 0.612, "largest_spin_polarisation_of_a_current_percent": 18, "is_clearly_below_other_sorts_of_order": null, "best_other_order_less_best_altermagnet_meV_per_magnetic_atom": 18}, "structure": {"cell": {"a": 10.053, "b": 5.863, "c": 8.036, "beta": 103.56}, "sites": [["La", "8f", 0.1493, 0.1354, 0.15], ["Co", "8f", 0.1553, 0.3489, 0.4983], ["Sn", "4e", 0, 0.631, 0.25]], "relaxed_in": "r²SCAN", "starting_structure": "a guess, made by putting other elements into a known structure and scaling its cell"}, "ground_state": {"method": "r²SCAN", "program": "dft", "energy_above_hull_meV_per_atom": 169, "magnetic_order": "antiferromagnetic"}, "notes_on_the_results": {"notes": ["In the calculated order, spins are parallel out to 3.60 Å, and opposed in all of the Co–Co pairs at 4.39 Å and in all at 4.45 Å. The real crystal's pattern can be another.", "It is an altermagnet, of d-wave type. No translation or inversion takes one spin's atoms to the other's, but a twofold rotation does. So the two spins' bands are split, with a sign that changes across two surfaces through Γ. Of the orders that were searched, the best that isn't an altermagnet lies 21 meV per Co higher. An order that alternates from cell to cell is no altermagnet. For each of the 5 distinct ways to double the cell, the one that is most like this order was also run, with no atom moved from this order's own relaxed structure. The lowest of those, which alternates across the (001) planes, lies 18 meV per Co higher. The energy that is given for the best other order counts the lowest of the doubled cells too.", "The splittings leave out spin–orbit coupling, and are between each band and the same band of the other spin at its k-point. A mean splitting is over a mesh of 1,009 k-points that is skewed to keep off the planes where symmetry allows no splitting. The largest splitting found in the top 1 eV of the filled states is 0.61 eV, between −0.09 and +0.52 eV from the Fermi level, at a point near k = (0.58, 0.5, −0.25). Bands are paired in order of energy, which understates a splitting where they cross. By BoltzTraP2, at 300 K and with one relaxation time for both spins, a current is polarised by up to 18%, one way roughly along [2 3 0] and the other way roughly along [2 −3 0]. Here k is in the reciprocal axes of the conventional cell."]}, "run_times": {"this_property": ["r²SCAN single point with band energies (10 atoms, 405 k-points, bands at 504 k-points, spin-polarised): 90 s on 16 vCPUs (AMD EPYC).", "BoltzTraP2, band interpolation and Boltzmann transport for one spin (10 atoms, 7 bands, 485 irreducible k-points): 4 s on 16 vCPUs (AMD EPYC).", "r²SCAN single point, 6 runs (spin-polarised): from 27 s to 90 s (both of those: 20 atoms, 120 k-points) on 16 vCPUs, summing to 5.1 min.", "Together these used 1.8 vCPU-hours."]}}